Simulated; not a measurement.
{"formula": "Cs4PbBr6", "space_group": "R-3c", "property": "relaxed structure and ground state", "method": {"name": "PBE", "program": "dft", "in_general": "The crystal is relaxed with density functional theory in a plane-wave PAW code, using PBE, a GGA functional, with spin. DFT starts from a learned potential's guess (PET-MAD or PET-OMat) where that lies near the starting structure, and from the starting structure too where the guess goes far. A few collinear magnetic orders are tried wherever a moment survives, and the relaxation keeps the starting symmetry unless such an order lowers it. All this is at 0 K, for perfectly ordered crystals, without zero-point energy, spin–orbit coupling, a Hubbard U or long-range dispersion forces.", "caveats": ["Spin–orbit coupling, which is left out, may narrow this gap. In our tests on 186 insulators with lead, pooled over methods from PBE and r²SCAN to hybrids and G₀W₀, it took 0.3 eV off the gap in the median, and up to 1.4."]}, "values": {"volume_Å3_per_atom": 45.62, "density_g_per_cm3": 4.03, "formation_energy_eV_per_atom": -1.604, "band_gap_eV": 3.9, "least_direct_gap_eV": 3.9, "magnetic_order": "none"}, "structure": {"cell": {"a": 14.068, "c": 17.565}, "sites": [["Cs", "6a", 0, 0, 0.25], ["Cs", "18e", 0.3759, 0, 0.25], ["Pb", "6b", 0, 0, 0], ["Br", "36f", 0.0293, 0.1908, 0.3987]], "relaxed_in": "PBE", "starting_structure": "a measured one from the Crystallography Open Database", "before_relaxation": {"space_group": "R-3c", "cell": {"a": 13.722, "c": 17.299}, "sites": [["Cs", "6a", 0, 0, 0.25], ["Cs", "18e", 0.3751, 0, 0.25], ["Pb", "6b", 0, 0, 0], ["Br", "36f", 0.029, 0.1926, 0.3985]]}}, "measured": ["Measured at an unlisted temperature: a = 13.722 Å and c = 17.299 Å (Chemistry of Materials, 2017; COD 4002857). The relaxed volume is 6.7% larger. In the measured cell, the relaxed fractional coordinates put every atom within 0.03 Å of its measured place."], "notes_on_the_results": {"notes": ["Relaxed Cs₄PbBr₆: space group R-3c, 22 atoms in the primitive cell, 45.62 Å³ per atom, 4.03 g/cm³", "Neighbours: Cs1 has 6 Br at 3.62 Å [distorted CsBr₆ trigonal prism]. Cs2 has 8 Br at 3.77 to 3.92 Å. Pb has 6 Br at 3.07 Å [PbBr₆ octahedron]. Br has 1 Pb at 3.07 Å and 5 Cs at 3.62 to 3.92 Å.", "Formation energy: −1.604 eV per atom, from bcc Cs (space group Im-3m), fcc Pb (space group Fm-3m) and solid Br₂ (space group Cmce).", "Magnetism: no moments survive from a start with parallel spins.", "Band gap (PBE): 3.90 eV, direct, at Γ. The valence bands are as high at the zone-boundary point k = (0, 0, 1.5), to within 0.01 eV. Spin–orbit coupling, which is left out, may narrow this gap. In our tests on 186 insulators with lead, pooled over methods from PBE and r²SCAN to hybrids and G₀W₀, it took 0.3 eV off the gap in the median, and up to 1.4. Here k is in the reciprocal axes of the conventional cell."]}, "run_times": {"this_calculation": ["The learned potential PET-MAD, first guess at the structure, which DFT may not use (22 atoms): 13 s on 4 vCPUs (AMD EPYC).", "PBE single point (22 atoms, 3×3×3 k-mesh, spin-polarised): 62 s on 4 vCPUs (Intel Xeon).", "PBE relaxation, 2 runs (22 atoms): 13 s (54 k-points, 2 steps) and 15 s (3×3×3 k-mesh, 6 steps) on 16 vCPUs.", "PBE single point with band energies (22 atoms, 3×3×3 k-mesh, bands at 24 k-points): 10 s on 16 vCPUs (AMD EPYC).", "PBE single point with band energies (22 atoms, 3×3×3 k-mesh, bands at 6 k-points): 15 s on 4 vCPUs (Intel Xeon).", "Together these used 16 vCPU-minutes."]}}